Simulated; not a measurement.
{"formula": "CaCu2F11", "space_group": "I4/mcm", "property": "refractive index and optical absorption", "method": {"name": "r²SCAN by independent particles, moved to HSE06's gap, without excitons, local fields, phonons or spin–orbit coupling", "program": "dft", "known_error": "We have no test on magnets, and in our tests on 54 other crystals with direct gaps over 1.2 eV, it missed the refractive index measured below the gap by 3% on average."}, "notes": ["The onsets share the error of HSE06's gap. In our tests on 44 magnetic insulators of 3d metals, HSE06 missed the measured gap, mostly an edge of absorption, by 0.7 eV on average, and was usually too wide.", "Coordinates of k are in the reciprocal axes of the conventional cell.", "The remaining notes are on the crystal's structure and ground state.", "DFT overbinds the F₃⁻ ion. In our test of the free ion, F⁻ and F₂ bind by 1.03 eV in CCSD(T), but by 1.76 in r²SCAN and 1.24 in HSE06. So a crystal that holds it can seem more stable than it is, by about that difference for each ion. In our tests on three salts of Br₃⁻ and I₃⁻, which are measured from the solid halogens, r²SCAN and HSE06 differed by under 0.1 eV, against 0.6 to 0.7 for those of F₃⁻.", "r²SCAN can choose the wrong magnetic order, or give one to a crystal that really has none."], "caution": "Some of these results are doubtful; see the notes after them.", "structure": {"cell": {"a": 8.766, "c": 9.86}, "sites": [["Ca", "4a", 0, 0, 0.25], ["Cu", "8h", 0.2009, 0.7009, 0], ["F", "4d", 0, 0.5, 0], ["F", "8h", 0.3546, 0.8546, 0], ["F", "32m", 0.0939, 0.2072, 0.3744]], "relaxed_in": "r²SCAN", "starting_structure": "a calculated one from the Alexandria database"}, "values": {"refractive_index_at_long_wavelengths": 2.05, "electronic_permittivity": 4.22, "refractive_index_at_589_nm": 2.35, "refractive_index_at_589_nm_by_polarisation": {"across c": 2.54, "along c": 1.91}, "birefringence_at_long_wavelengths": 0.384, "birefringence_at_589_nm": 0.629, "abbe_number": null, "onset_of_direct_absorption_at_1_per_μm_eV": 2.58, "onset_above_band_gap_eV": 0.12, "onset_of_direct_absorption_at_10_per_μm_eV": 2.78, "direct_absorption_at_589_nm_per_μm": 0, "efficiency_of_an_ideal_solar_cell_0.5_μm_thick_by_direct_absorption_percent": 11.0}, "ground_state": {"method": "r²SCAN", "program": "dft", "energy_above_hull_meV_per_atom": 132, "magnetic_order": "antiferromagnetic"}, "notes_on_the_results": {"notes": ["Every transition is moved up by 1.52 eV, which makes the least direct gap 2.48 eV, as in HSE06. That is also its band gap, to within 0.02 eV.", "The transition across r²SCAN's least direct gap, at a point near k = (0.73, 0.27, 0.06), is forbidden or nearly so: its Kane energy 2|p|²/m is under 0.01 eV. No transition at that point up to 3.0 eV higher has a mean Kane energy of 1 eV.", "The polarisations' onsets lie close together: their spread, from where one reaches 1 per μm to where all do, is 0.04 eV.", "Up to 9 eV, the mean ε₂, smoothed by 0.1 eV, has peaks of 11 at 3.7 eV, 6.9 at 6.1 eV and 0.17 at 7.7 eV.", "The mean index rises by 0.4582 from 656 to 486 nm, for an Abbe number of 3.0, which doesn't count, since the crystal absorbs at or near those wavelengths.", "Sunlight (AM1.5G) offers 6.7 mA/cm² above the band gap of 2.46 eV, of which a film 500 nm thick on a mirror, with no reflection at its front, absorbs 5.6. With only the radiative loss of a perfect absorber with that gap, a film's efficiency would be 11.0%. That is as uncertain as the absorption near the edge.", "The shift exceeds the gap that it corrects, so the strength of the absorption near the edge is uncertain. Where that absorption is strong, the index is uncertain too, even at long wavelengths. In a magnet one shift for all transitions is crude, and those within an ion's own shell, which colour many such crystals, are missing.", "The remaining notes are on the crystal's structure and ground state.", "Without a U, the gap in r²SCAN of a compound with moments on an open d shell can be several times too narrow."]}, "run_times": {"this_property": ["HSE06 single point with band energies (28 atoms, 3×3×3 k-mesh, bands at 6 k-points, spin-polarised): 67 s on 16 vCPUs (AMD EPYC).", "r²SCAN single point with independent-particle optics (28 atoms, 5×5×5 k-mesh, 217 bands, k·p interpolation between the k-points, spin-polarised): 69 s on 16 vCPUs (AMD EPYC).", "r²SCAN single point with independent-particle optics (28 atoms, 5×5×5 k-mesh, 1 k-point for the optics, 46 empty bands, spin-polarised): 47 s on 16 vCPUs (AMD EPYC).", "Together these used 49 vCPU-minutes."]}}